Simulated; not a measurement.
{"formula": "Y4NS2", "space_group": "R-3m", "property": "a calculation that gave no result", "of": {"calculation": "magnetocrystalline anisotropy", "settings": {"functional": "r2SCAN", "self-consistent": false}}, "method": {"name": "magnetocrystalline anisotropy, for the crystal as relaxed in r²SCAN", "program": "dft"}, "notes": ["The remaining notes are on the crystal's structure and ground state.", "r²SCAN can give a metal moments that are too large, or that the real one lacks, and can choose the wrong order."], "structure": {"cell": {"a": 3.682, "c": 37.686}, "sites": [["Y", "6c", 0, 0, 0.1287], ["Y", "6c", 0, 0, 0.2988], ["N", "3a", 0, 0, 0], ["S", "6c", 0, 0, 0.4148]], "relaxed_in": "r²SCAN", "starting_structure": "a calculated one from the Alexandria database"}, "ground_state": {"method": "r²SCAN", "program": "dft", "energy_above_hull_meV_per_atom": 19, "magnetic_order": "antiferromagnetic"}, "notes_on_the_results": {"notes": ["The anisotropy is not settled, since the spins' response to spin–orbit coupling could not be solved."]}, "run_times": {"this_calculation": ["r²SCAN single point with force-theorem magnetic anisotropy, stopped by an error (14 atoms, 169 k-points, spin-polarised): 71 s on 16 vCPUs (Intel Xeon)."]}}